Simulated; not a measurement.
{"formula": "YbC2", "space_group": "I4/mmm", "property": "surface energy and work function", "of": {"face": "(1 0 1)", "termination": "half a plane of Yb, with C at 1.26 Å beneath it as cut"}, "method": {"name": "r²SCAN on a slab", "program": "dft", "known_error": "In our r²SCAN tests on four faces of Fe and Ni, work functions were 0.25 to 1.0 eV too low, and Fe's mean surface energy matched measurement; other magnets' are untested."}, "notes": ["The slab was started in the crystal's magnetic order, and no other was tried at the face.", "Its f electrons can settle in other orbitals than the crystal's, which isn't checked directly. In our tests that moved a metal's surface energy by about 0.1 J/m², and made an oxide's far too high.", "The surface stress is rough: in our test on one face of a metal, it went from 0.8 to 1.9 N/m with the mesh and the thickness.", "The cut leaves half of one plane on each side, and a face that ends in a whole plane can have very different values.", "The cut breaks 37.8 Yb–C (2.45 to 2.68 Å) bonds per nm², for the two new faces together.", "The slab is bare and stoichiometric. A learned potential (PET-OMat) chose its cut and starting positions, from which r²SCAN relaxed it. A reconstruction may have been missed, and no other thickness was tried.", "The values leave out spin–orbit coupling.", "The remaining notes are on the crystal's structure and ground state.", "r²SCAN binds trivalent Yb too weakly, by about 0.6 eV for each Yb atom beyond its usual error, and divalent YbCl₂ by 0.4, in our tests against measurement. It also puts Yb's filled 4f levels too high, which narrows the gap of a compound of divalent Yb or closes it."], "caution": "Some of these results are doubtful; see the notes after them.", "values": {"surface_energy_J_per_m2": 1.79, "work_function_eV": 1.58, "tensile_surface_stress_averaged_over_directions_N_per_m": -0.2, "outer_atoms_move_out_from_slab_middle_A": {"Yb": -0.31}}, "structure": {"cell": {"a": 3.682, "c": 6.177}, "sites": [["Yb", "2a", 0, 0, 0], ["C", "4e", 0, 0, 0.397]], "relaxed_in": "r²SCAN", "starting_structure": "a calculated one from the Materials Project", "slab": {"atoms": 24, "thickness_A": 12.7, "surface_cell": {"a": 4.04, "b": 6.59, "gamma": 95.9}}}, "ground_state": {"method": "r²SCAN", "program": "dft", "energy_above_hull_meV_per_atom": 3, "magnetic_order": "ferromagnetic", "kind_of_order_is_decided_in_this_method": false}, "notes_on_the_results": {"notes": ["Those differ slightly, which adds to the error of any difference between the runs, and can by itself fail a check.", "The remaining notes are on the crystal's structure and ground state.", "The magnetic order is undecided, since the lowest states are too close to rank with confidence. DFT often gives a metal weak moments that the real one lacks, so this one's may not be real.", "Spin–orbit coupling takes the ground state's density of states at the Fermi level from 1.06 to 1.80 per eV per atom. So large a change may come from a sharp peak, and is then unreliable.", "Spin–orbit coupling takes the ground state's largest spin moment from 0.28 to 0.17 μB."]}, "run_times": {"this_property": ["The learned potential PET-OMat, first guess at the structure, which DFT may not use (3 atoms): 6 s on 4 vCPUs (AMD EPYC).", "The learned potential PET-OMat, screening and relaxations of candidate slabs, 3 runs (at most 96 atoms): from 28 s (1 face) to 2.6 min (13 faces) on 16 vCPUs (AMD EPYC), summing to 4.0 min.", "r²SCAN relaxation in a fixed cell, 2 runs (12 atoms, spin-polarised, cell with vacuum): 2.0 min (81 k-points, 4 steps) and 2.1 min (100 k-points, 5 steps) on 16 vCPUs (AMD EPYC).", "r²SCAN single point, 2 runs (12 atoms, spin-polarised, cell with vacuum): 1.7 min (196 k-points) and 4.0 min (225 k-points) on 16 vCPUs (AMD EPYC).", "r²SCAN single point (3 atoms, 4,900 k-points, spin-polarised): 2.0 min on 4 vCPUs (AMD EPYC).", "r²SCAN single point (3 atoms, 4,725 k-points, spin-polarised): 68 s on 4 vCPUs (AMD EPYC).", "r²SCAN single point, 2 runs (spin-polarised): 65 s (6 atoms, 2,646 k-points) and 2.7 min (24 atoms, 126 k-points, cell with vacuum) on 16 vCPUs.", "r²SCAN relaxation in a fixed cell (24 atoms, 54 k-points, spin-polarised, cell with vacuum, 6 steps): 2.2 min on 16 vCPUs (AMD EPYC).", "Together these used 5.5 vCPU-hours.", "These runs were for 3 cuts of its faces together."]}}